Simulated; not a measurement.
{"property": "binding energies and charge levels of a defect pair", "host": "silicon", "formula": "Si", "space_group": "Fd-3m", "defect": "C on a site of Si next to an interstitial Li", "symbol": "C_Si–Li_i", "method": "The defects' values and the gaps are calculated by DFT, and not measured. The main ones are the hybrid HSE06's, with r²SCAN's beside them where those were obtained. The program is the DFT code (and for some runs version 0.2.0), a plane-wave PAW code, at 420 eV, with one mean-value k-point in each supercell. In every functional the cell is held at r²SCAN's lattice, and the host's sites and the distances between them are r²SCAN's. At each charge r²SCAN relaxed many starts in the small cell (sites, bonds made or broken, spins and random moves), and the best of those in the main cell. HSE06 then relaxed the best few at the charges that might be stable, with further starts where a carrier might settle on one atom. In the main cell the lowest states' energies add r²SCAN's change from that k-point to a 2×2×2 mesh. Charged cells have Kumagai and Oba's correction (Phys. Rev. B 89, 195205), by our own code, with the static permittivity. Band edges are the perfect crystal's in the same functional, a hybrid's from a coarse mesh plus r²SCAN's change to a fine one, and they aren't shifted to the measured gap. As a check of the size, r²SCAN's lowest structures were relaxed again in the large cell. There is no spin–orbit coupling, dispersion term or vibrational energy. Each run's spin is collinear and fixed. Open shells with no net spin were tried only on dangling bonds in a covalent crystal, or where some moments had turned over by themselves. Holes on separate anions were mostly tried only with parallel spins, so their net spin is undecided.", "known_error": "Against 60 measured levels of pairs, most of them in Si and none a deep one in an oxide, this method's HSE06 missed by 0.09 eV on average and by at most 0.42, so close levels or spins may be in the wrong order, and 14 of the 60 came out metastable or at or beyond a band's edge. Against 18 measured binding energies HSE06 missed by 0.21 eV on average and by at most 0.74, nearly always binding too strongly. Other functionals' values weren't checked against measurements. Levels in wide-gap oxides and nitrides are probably less sure, since they move with the share of exact exchange. The large cell moved about 95% of r²SCAN's levels and bindings by 0.09 eV or less, though it tends to move a layered host's further. Searching 61 defects again, with three times the random moves, found a lower state in HSE06 for 5 of them, by 0.2 to 0.5 eV, and at 7 of 183 stable charges.", "definitions": "The two parts are nearest neighbours of their kinds of site, and an interstitial lies beside its partner or on an atom beside it. A binding energy is the separate parts' energy less the pair's, so it's positive where they attract. At a fixed charge the parts share it in the cheapest way that their counted states allow, which may leave a hole (h⁺) or an electron (e⁻) to the crystal. At a given Fermi level each has its own stable charge, and electrons come and go at that level. A neutral defect is the lowest of its neutral state and its charged ones with their carriers given to the crystal, at the band's edge or self-trapped. Each charge has the lowest sites, shape and spin that were found for it, so a level may join states on unlike sites. Levels are thermodynamic. Stable charges, structures and unlabelled values are HSE06's. A level at or just beyond an edge is of a localised state, and may lie inside the real gap, above all where HSE06's is too narrow. Another functional's values are for the same charges, from its own valence band, and may lie outside its own gap. They're left out where no such state was obtained in it, or its lowest isn't counted. A state isn't counted if a carrier has over 30% of its weight spread on the far half of the atoms, so shallow, hydrogen-like levels are missing, and such a donor or acceptor shows as charged across the gap. Nor is one in which the host breaks down at an extreme charge, by joining its anions with more holes than the parts bring or by further atoms leaving their sites, though most that have a milder charge's shape do count, as do most pairs with v_O at +2. Such states weren't searched in full. A state's energy is its cell's less the perfect cell's, with its electrons exchanged at the valence band's top and no reservoir for its atoms. Its nearest atoms are in Å from its middle. An atom's moment is the spin in its share of the cell, which can be a neighbour's dangling bond's. A small v is a vacancy.", "notes_with_values_in_HSE06_unless_they_name_another_method": [], "band_gap_eV": {"HSE06": 1.14, "r2SCAN": 0.77}, "binding_energies": {"at_fixed_charge": [{"reaction": "C_Si(0) + Li_i(+1) → C_Si–Li_i(+1)", "binding_eV": {"HSE06": -0.19, "r2SCAN": -0.19, "r2SCAN_in_the_large_cell": -0.2}}], "by_fermi_level_in_HSE06": [{"fermi_level": "the valence band's top", "reaction": "C_Si(0) + Li_i(+1) → C_Si–Li_i(+1)", "binding_eV": {"HSE06": -0.19}}, {"fermi_level": "mid-gap", "reaction": "C_Si(0) + Li_i(+1) → C_Si–Li_i(+1)", "binding_eV": {"HSE06": -0.19}}, {"fermi_level": "the conduction band's bottom", "reaction": "C_Si(0) + Li_i(+1) → C_Si–Li_i(+1)", "binding_eV": {"HSE06": -0.19}}], "between_neutral_defects_in_HSE06": {"binding_eV": {"HSE06": -0.19}, "with_their_carriers_in_the_crystal": ["C_Si–Li_i(+1)", "Li_i(+1)"]}}, "stable_charges_in_HSE06": [1], "charge_transition_levels": [], "parts_alone": {"C_Si": {"stable_charges_in_HSE06": [0], "charge_transition_levels": []}, "Li_i": {"stable_charges_in_HSE06": [1], "charge_transition_levels": []}}, "states": [{"method": "HSE06, with r²SCAN's change to the finer mesh in its energy", "charge": 1, "stable_for_fermi_levels_eV": [0.0, 1.14], "net_spin_μB": 0, "structure": "One Li lies between the sites, with 1 C at 2.21 Å and 9 Si at 2.40 to 2.78 Å. One C lies on a 4-fold site of Si, with 4 Si at 2.03 to 2.06 Å and 1 Li at 2.21 Å. Those two atoms are 2.21 Å apart.", "energy_eV": {"HSE06": 181.787}, "of_which_Kumagai_Oba_correction_eV": 0.094, "nearest_atoms": ["Li 0.64 0.64 -0.64", "C -0.64 -0.64 0.64", "Si -1.81 -1.81 1.81", "Si 0.51 -1.90 -0.51", "Si 0.51 0.51 1.90", "Si -1.90 0.51 -0.51", "Si 2.04 -0.72 -2.04", "Si -0.72 2.04 -2.04", "Si 2.04 2.04 0.72", "Si 0.70 3.42 -0.70", "Si 0.70 0.70 -3.42", "Si 3.42 0.70 -0.70"], "next_state_found": {"method": "HSE06, with r²SCAN's change to the finer mesh in its energy", "higher_by_eV": {"HSE06": 0.05}, "net_spin_μB": 0, "structure": "One C lies on a 4-fold site of Si, with 4 Si at 2.01 to 2.03 Å. One Li lies between the sites, with 9 Si at 2.38 to 2.68 Å and 1 C at 2.88 Å. Those two atoms are 2.88 Å apart."}}, {"method": "HSE06", "charge": 0, "stable_for_fermi_levels_eV": null, "net_spin_μB": 1, "structure": "One Si lies between the sites, with 1 Li at 2.28 Å and 6 Si at 2.33 to 3.00 Å. One C lies 0.59 Å from a 4-fold site of Si, with 3 Si at 1.89 Å and 1 Li at 1.93 Å. One Li lies between the sites, with 1 C at 1.93 Å and 4 Si at 2.28 to 2.90 Å. A 4-fold site of Si is empty, 1.27 Å from the Si, 2.95 Å from the C and 1.01 Å from the Li. Its largest moments, in μB, are 0.40 on Si.", "energy_eV": {"HSE06": 183.738}, "of_which_Kumagai_Oba_correction_eV": 0}, {"method": "HSE06, with r²SCAN's change to the finer mesh in its energy", "charge": -1, "stable_for_fermi_levels_eV": null, "net_spin_μB": 0, "structure": "One Si lies between the sites, with 1 Li at 2.35 Å and 6 Si at 2.36 to 2.87 Å. One C lies 0.53 Å from a 4-fold site of Si, with 3 Si at 1.89 Å and 1 Li at 1.98 Å. One Li lies 0.91 Å from a 4-fold site of Si, with 1 C at 1.98 Å and 7 Si at 2.35 to 2.95 Å.", "energy_eV": {"HSE06": 184.308}, "of_which_Kumagai_Oba_correction_eV": 0.098}], "search": {"charges_tried": [-3, -2, -1, 0, 1, 2, 3], "r2SCAN_relaxations_in_the_small_cell": 364, "r2SCAN_relaxations_in_the_main_cell": 19, "HSE06_relaxations": 8}, "host_crystal": {"lattice": "relaxed in r²SCAN", "primitive_cell_Å": ["0.0000 2.7221 -2.7221", "-2.7221 -2.7221 0.0000", "0.0000 2.7221 2.7221"], "atoms_Å": ["Si -2.0415 0.6805 -2.0416", "Si -0.6805 2.0416 2.0416"], "static_permittivity_in_r2SCAN_xx_yy_zz": [11.7, 11.7, 11.7], "supercells": {"small": {"atoms": 64, "nearest_image_Å": 10.9}, "main": {"atoms": 216, "nearest_image_Å": 16.3, "matrix": [[-3, -6, -3], [-3, 0, 3], [-3, 0, -3]], "k_point": [0.23, -0.23, -0.25]}, "large": {"atoms": 512, "nearest_image_Å": 21.8}}}, "run_times": ["search of many r²SCAN relaxations, four at a time, in the small cell, 10 runs (64 to 65 atoms): 387 to 845 s each on 16 vCPUs (AMD EPYC, Intel Xeon).", "r²SCAN relaxation, in the main cell, 20 runs: 70 to 651 s each on 8 vCPUs (AMD EPYC, Intel Xeon).", "HSE06 band edges, in the primitive cell (2 atoms): 7 s on 32 vCPUs (AMD EPYC).", "r²SCAN band edges, in the primitive cell, 2 runs (2 atoms): 6 to 14 s each on 32 vCPUs (AMD EPYC).", "HSE06 relaxation, in the main cell, 9 runs: 7 to 270 s each on one H100.", "r²SCAN single point, in the main cell on 2×2×2 k-points, 16 runs: 87 to 887 s each on 16 vCPUs (AMD EPYC, Intel Xeon).", "r²SCAN single point, in the main cell, 7 runs: 51 to 191 s each on 8 vCPUs (AMD EPYC).", "r²SCAN relaxation, in the large cell: 113 s on 32 vCPUs (AMD EPYC).", "r²SCAN relaxation, in the large cell, 3 runs: 9 to 15 s each on one H100."]}